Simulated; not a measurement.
{"formula": "BaCaGa4O8", "space_group": "Imm2", "property": "electronic permittivity and Born charges", "method": {"name": "HSE06 perturbation theory, with the ions held, on the structure from r²SCAN", "program": "dft", "known_error": "In our tests of HSE06 on 19 crystals without moments, the electronic permittivity was typically 2% from the measured one, and at worst 35% too low."}, "notes": ["The indices and the reflectance, at normal incidence, hold well below the gap and above the vibrations, and the polarisability is by Clausius and Mossotti's relation. A single permittivity is a mean over directions, and the single index and the reflectance follow from the mean electronic permittivity. The principal indices are listed lowest first, and the birefringence is their spread.", "Tensors have x along a and y in the plane of a and b, and a Born tensor is that of the atom at its site's listed position, with a row for each direction of the field. An element's sites are numbered in the structure's order.", "The structure's stability wasn't tested in HSE06.", "The remaining notes are on the crystal's structure and ground state.", "The gap in r²SCAN is typically 20 to 30% too narrow, by our tests."], "values": {"electronic_permittivity": 3.16, "refractive_index": 1.78, "principal_refractive_indices": [1.756, 1.784, 1.795], "birefringence": 0.039, "reflectance_below_the_gap": 0.079, "electronic_polarisability_Å3_per_formula_unit": 19.5, "electronic_permittivity_tensor": [[3.08, 0, 0], [0, 3.22, 0], [0, 0, 3.18]], "born_charges_e": [{"site": "Ba", "mean": 2.69, "tensor": [[2.99, 0, 0], [0, 2.57, 0], [0, 0, 2.49]]}, {"site": "Ca", "mean": 2.45, "tensor": [[2.4, 0, 0], [0, 2.56, 0], [0, 0, 2.39]]}, {"site": "Ga", "mean": 2.67, "tensor": [[2.51, -0.05, -0.34], [0.09, 2.76, 0.13], [0.04, -0.22, 2.75]]}, {"site": "O1", "mean": -1.97, "tensor": [[-1.69, 0, 0.23], [0, -2.39, 0], [0.23, 0, -1.84]]}, {"site": "O2", "mean": -1.99, "tensor": [[-2.65, 0, 0], [0, -1.74, -0.21], [0, -0.11, -1.58]]}, {"site": "O3", "mean": -1.97, "tensor": [[-1.68, 0.3, 0.21], [0.22, -1.98, -0.23], [0.12, -0.19, -2.26]]}]}, "structure": {"cell": {"a": 8.236, "b": 9.186, "c": 5.158}, "sites": [["Ba", "2a", 0, 0, 0], ["Ca", "2b", 0, 0.5, 0.4208], ["Ga", "8e", 0.2084, 0.3326, 0.9496], ["O", "4c", 0.1925, 0, 0.5633], ["O", "4d", 0, 0.3262, 0.0786], ["O", "8e", 0.2047, 0.3345, 0.5917]], "relaxed_in": "r²SCAN", "starting_structure": "a measured one from the Crystallography Open Database"}, "ground_state": {"method": "r²SCAN", "program": "dft", "energy_above_hull_meV_per_atom": 0, "magnetic_order": "none"}, "run_times": {"this_property": ["HSE06 single point (14 atoms, 3×3×3 k-mesh): 26 s on 16 vCPUs (AMD EPYC).", "HSE06 DFPT permittivity and Born charges with their ground state, 2 runs (14 atoms): 9.7 min (45 k-points) and 12 min (3×3×3 k-mesh) on 16 vCPUs (Intel Xeon).", "Together these used 5.9 vCPU-hours."]}}